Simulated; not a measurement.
{"formula": "NdCu4Al8", "space_group": "I4/mmm", "property": "relaxed structure and formation energy", "method": {"name": "r²SCAN", "program": "our DFT code", "known_error": "On compounds of trivalent lanthanides with 4f in the core in our tests, it missed measured volumes by 1.5% and five formation enthalpies by 0.1 eV per atom on average. Its competing phases and elements may have used one too. Put on one zero, their energies agreed within 0.13 meV per atom in nine of ten, but about one magnetic run in fifty ended in another state."}, "notes": ["A learned potential took the relaxation's first steps, and DFT finished it. No distortion of lower symmetry was looked for, except any that an order of spins or orbitals brings, so the crystal may be unstable against one.", "The hull is built from a list of measured and predicted phases of these elements, in the same method. Most of those were relaxed by a learned potential and then loosely by DFT, which in a few left the potential's cell as it was.", "The states at the Fermi level are averaged over about 0.1 eV.", "A label such as Al1 counts that element's sites, in the structure's order.", "The formation energy is relative to double hcp Nd, fcc Cu and fcc Al.", "Our list of phases has no other structure of this formula, so none was compared.", "Nd is calculated as trivalent, with its 4f electrons held in the core, so their moment and levels are left out. Its PAW file is pslibrary's, regenerated with an added f projector that was set by agreement with VASP.", "Holding 4f in the core leaves false steps in formation energy from one lanthanide to the next. The energy above the hull mostly cancels these steps. A frozen 4f shell overstates the lanthanides' contraction. In our r²SCAN tests against measured cells, insulators' volumes were typically 2% too large with Pr or Nd and 1 to 2% too small with Dy to Tm, against 0.5% too large with Y, La or Lu."], "structure": {"cell": {"a": 8.794, "c": 5.126}, "sites": [["Nd", "2a", 0, 0, 0], ["Cu", "8f", 0.25, 0.25, 0.25], ["Al", "8i", 0.3493, 0, 0], ["Al", "8j", 0.2785, 0.5, 0]], "relaxed_in": "r²SCAN", "before_relaxation": {"source": "a calculated one from the Materials Project", "space_group": "I4/mmm", "cell": {"a": 8.78, "c": 5.124}, "sites": [["Nd", "2a", 0, 0, 0], ["Cu", "8f", 0.25, 0.25, 0.25], ["Al", "8i", 0.3493, 0, 0], ["Al", "8j", 0.2787, 0.5, 0]]}}, "values": {"formation_energy_eV_per_atom": -0.342, "energy_above_hull_meV_per_atom": 0, "band_gap_eV": 0.0, "states_at_fermi_level_per_eV_per_atom": 0.24, "unenhanced_sommerfeld_coefficient_mJ_per_K2_per_mol_of_atoms": 0.57, "density_g_per_cm3": 5.15, "volume_Å3_per_atom": 15.24, "magnetic_order_without_4f_moments": "none", "dimensions_of_bonding": 3, "is_polar": false, "nearest_neighbours_Å": {"Cu–Al": 2.56, "Al–Al": 2.65, "Nd–Al": 3.07}, "neighbours": {"Nd": "12 Al (4 at 3.07 and 8 at 3.22 Å) and 8 Cu at 3.36 Å", "Cu": "8 Al (4 at 2.56 and 4 at 2.69 Å), 2 Cu at 2.56 Å and 2 Nd at 3.36 Å [icosahedron]", "Al1": "9 Al (5 at 2.65 to 2.80 and 4 at 3.17 Å), 4 Cu at 2.69 Å and 1 Nd at 3.07 Å", "Al2": "4 Cu at 2.56 Å, 6 Al (2 at 2.75, 2 at 2.78 and 2 at 2.80 Å) and 2 Nd at 3.22 Å [distorted icosahedron]"}, "lowest_mixture_of_other_formulas": [{"formula": "CuAl2", "space_group": "Fm-3m", "share_of_atoms": 0.462, "formation_energy_eV_per_atom": -0.211, "structure_is_from": "the Materials Project"}, {"formula": "NdCuAl3", "space_group": "I4mm", "share_of_atoms": 0.288, "formation_energy_eV_per_atom": -0.517, "structure_is_from": "the Materials Project"}, {"formula": "NdCu5Al7", "space_group": "Imm2", "share_of_atoms": 0.25, "formation_energy_eV_per_atom": -0.37, "structure_is_by_analogy": true}], "energy_above_that_mixture_meV_per_atom": -3}, "notes_on_the_results": {"notes": ["The relaxed crystal is itself among the listed phases, one from the Materials Project, and the Materials Project or the COD lists a sample in its space group.", "No lower state came from starting with parallel spins."]}, "run_times": {"relaxation_and_ground_state": ["The learned potential PET-OMat, first guess at the structure, which DFT may not use (13 atoms): 11 s on 4 vCPUs (AMD EPYC).", "Our DFT code, r²SCAN single point, 5 runs (13 atoms): from 9 s (45 k-points, spin-polarised) to 15 s (500 k-points) on 4 vCPUs (AMD EPYC), summing to 58 s.", "Our DFT code, r²SCAN relaxation, 2 runs (13 atoms): 6 s (180 k-points, 5 steps) and 9 s (500 k-points, 4 steps) on 16 vCPUs (AMD EPYC).", "Our DFT code, r²SCAN single point with band energies (13 atoms, 256 k-points, bands at 140 k-points): 9 s on 16 vCPUs (AMD EPYC).", "Together these used 11 vCPU-minutes."]}}